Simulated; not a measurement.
{"material": "amorphous Nb₆₉Ti₃₁ oxide", "family": "optical oxide films and glasses", "design": {"base": "Nb", "second": "Ti", "second_percent": 31, "third": null, "third_percent": 0, "fourth": null, "fourth_percent": 0}, "nominal_atomic_percent": {"Nb": 20.63, "O": 70.1, "Ti": 9.27}, "method": "The learned potential PET-MAD-S 1.6 cooled 6 melts of about 97 atoms (starting temperature 3300 to 3800 K) at 73 to 84 K/ps, with its pressure corrected to DFT's, to 45% of their starting temperature, and then to 300 K in a few ps. r²SCAN+rVV10 then relaxed each glass's atoms and volume at 0 K. Springs kept the hot anions from pairing. So fast a quench leaves more disorder than a real glass has, and the composition may really crystallise or unmix. VASP then calculated the cells in r²SCAN+rVV10 at one k-point, without spin. A cell counts as relaxed if no force is over 0.15 eV/Å. A learned potential proposes how the ions follow a strain or a field, and directions in which it slides are pinned. That can leave one cell's modulus a fifth too high. The moduli are Voigt's averages, an upper bound. Neighbours are counted within 1.32 times the cation's usual distance to its three nearest anions, and their means are over the cations. The mean bond length averages each kind of bond's median. The formation energy is from the elements' crystals and molecules, whose runs had their own cutoff and k-meshes, with no correction. The electrons' responses are plain r²SCAN's. The spectrum is of independent electrons on a finer mesh, with the empty bands raised by HSE06's shift. Tauc's line is fitted where α is 30,000 to 200,000 per cm, and no gap is given where it ends well below the cells' lowest transitions. The index is at 633 nm, from ε∞ in a finite field, with that spectrum's dispersion.", "check_against_measurements": {"summary": "Against measurements on dense films and bulk glasses of oxides and oxynitrides, this method's mean error, and its root-mean-square error in a change, were: density 1% low and 5% (45 cases); Young's modulus 18% low and 21% (29 cases); index 1% high and 3% (34 cases); dielectric constant κ 3% low and 37% (76 cases); Tauc gap 13% low and 23% (31 cases, and 1 with no value). Over amorphous materials of all sorts, they were 1% high and 2% for 50 bond lengths, and 1% high and 13% for 53 coordination numbers. No formation energy or thermal conductivity was compared.", "properties": {"density": {"bar": "met", "least_change_taken_as_resolved": "12%"}, "Young's modulus": {"bar": "missed, with an error in a change of 21% (23% among films), against a bar of 11% and 64% for predicting no change", "least_change_taken_as_resolved": "26%"}, "refractive index": {"bar": "missed, with an error in a change of 4.1% among films, against a bar of 3.5% and 19% for predicting no change", "least_change_taken_as_resolved": "7%"}, "dielectric constant κ": {"bar": "missed, with an error in a change of 37% (45% among films), against a bar of 15% and 90% for predicting no change", "least_change_taken_as_resolved": "57%"}, "Tauc gap": {"bar": "missed, with an error in a change of 23%, against a bar of 9% and 39% for predicting no change", "least_change_taken_as_resolved": "26%"}, "mean bond length": {"bar": "missed, with an error in a change of 2.7% among films, against a bar of 2% and 22% for predicting no change", "least_change_taken_as_resolved": "4%"}, "mean coordination number": {"bar": "missed, with an error in a change of 13% (15% among films), against a bar of 10% and 69% for predicting no change", "least_change_taken_as_resolved": "17%"}}}, "density_g_per_cm3": {"mean": 4.19, "standard_error": 0.084, "cells": 6}, "youngs_modulus_gpa": {"mean": 78.804, "standard_error": 5.247, "cells": 6}, "refractive_index": {"mean": 2.241, "standard_error": 0.037, "cells": 4}, "static_dielectric_constant": {"mean": 26.571, "standard_error": 2.067, "cells": 4}, "tauc_gap_ev": {"mean": 4.119, "standard_error": 0.025, "cells": 4}, "mean_coordination": {"mean": 5.529, "standard_error": 0.049, "cells": 6}, "mean_bond_length_angstrom": {"mean": 1.953, "standard_error": 0.005, "cells": 6}, "formation_energy_ev_per_atom": {"mean": -2.967, "standard_error": 0.002, "cells": 6}, "reuss_lower_bound_on_youngs_modulus_gpa": 57.251, "neighbours": {"Nb": {"O": {"number": 5.667, "median_distance_angstrom": 1.971}}, "O": {"Nb": {"number": 1.667, "median_distance_angstrom": 1.971}, "Ti": {"number": 0.691, "median_distance_angstrom": 1.911}}, "Ti": {"O": {"number": 5.222, "median_distance_angstrom": 1.911}}}, "spectrum": {"note": "Near and below the gap it includes the defect states that so fast a quench leaves.", "photon_energy_ev": [3.1, 3.6, 4.1, 4.6, 5.1, 5.6, 6.1, 6.6, 7.1], "epsilon_2": [0.0, 0.0, 0.038, 1.192, 4.126, 6.297, 6.438, 6.081, 5.38]}, "notes_on_the_results": {"remarks": ["HSE06's highest filled and lowest empty levels at Γ, which may be a defect's, lie 4.33, 4.15, 4.24, 4.02 eV apart in the cells. It puts the six levels on each side of the gap 1.09 eV further apart, on average, than r²SCAN does.", "Tauc's line is fitted to the cells' mean r²SCAN spectrum of independent electrons, raised by that much, where α is 30,000 to 200,000 cm⁻¹. α first reaches 10,000 cm⁻¹ at 4.25 eV and 100,000 cm⁻¹ at 4.65 eV.", "The cells' own indices are 2.142, 2.267, 2.232, 2.319, and those cells' mean density is 4.190 g/cm³."]}, "run_times": ["melt and quench on the learned potential PET-MAD-S 1.6 (with VASP's single points, to correct its pressure), 6 runs (97 atoms): 8,108 to 8,432 s each on 4 vCPUs (AMD EPYC).", "r²SCAN+rVV10 relaxation in VASP, 6 runs (97 atoms): 582 to 1,464 s each on 16 vCPUs (AMD EPYC, Intel Xeon).", "r²SCAN response to a field in VASP, 4 runs (97 atoms): 2,098 to 3,795 s each on 16 vCPUs (AMD EPYC, Intel Xeon).", "r²SCAN response to a field in VASP (again, by damped steps, as the Born charges had missed their sum rule), 3 runs (97 atoms): 5,636 to 6,547 s each on 16 vCPUs (AMD EPYC).", "r²SCAN+rVV10 force constants in VASP, 4 runs (97 atoms): 635 to 1,231 s each on 16 vCPUs (AMD EPYC, Intel Xeon).", "r²SCAN+rVV10 elastic constants in VASP, 6 runs (97 atoms): 940 to 1,715 s each on 16 vCPUs (AMD EPYC, Intel Xeon).", "HSE06 levels in VASP, 4 runs (97 atoms): 239 to 361 s each on 16 vCPUs (AMD EPYC).", "r²SCAN optical spectrum in VASP, 4 runs (97 atoms): 762 to 1,286 s each on 16 vCPUs (AMD EPYC)."]}